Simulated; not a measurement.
{"formula": "Er4(Te4O10)(SO4)4", "space_group": "P-1", "property": "relaxed structure and formation energy", "method": {"name": "r²SCAN", "program": "our DFT code", "known_error": "On compounds of trivalent lanthanides with 4f in the core in our tests, it missed measured volumes by 1.5% and five formation enthalpies by 0.1 eV per atom on average. Its competing phases and elements may have used any of our builds. Put on one zero, their energies agreed within 0.13 meV per atom in nine of ten, but about one magnetic run in fifty ended in another state."}, "notes": ["The values with spin–orbit coupling rest on a further run, with no atom moved. All the others leave it out.", "The hull is built from a list of measured and predicted phases of these elements, in the same method. Most of those were relaxed by a learned potential and then loosely by DFT, which in a few left the potential's cell as it was.", "A label such as Er1 counts that element's sites, in the structure's order.", "Our list of phases has no other structure of this formula, so none was compared.", "Er is calculated as trivalent, with its 4f electrons held in the core, so their moment and levels are left out. Its PAW file is pslibrary's, regenerated with an added f projector that was set by agreement with VASP.", "Holding 4f in the core leaves false steps in formation energy from one lanthanide to the next. In our tests against measurement, and relative to La₂O₃, the sesquioxides in plain r²SCAN are bound too weakly by 0.4 eV for each Pr, 0.25 for Nd and 0.1 for Sm, and too strongly by up to 0.1 for Tb to Er and 0.2 for Tm. Gd's and Lu's, with 4f in the valence, are 0.15 and 0.2 too weak on that scale. The steps are smaller in alloys. The energy above the hull mostly cancels these steps. A frozen 4f shell overstates the lanthanides' contraction. In our r²SCAN tests against measured cells, insulators' volumes were typically 2% too large with Pr or Nd and 1 to 2% too small with Dy to Tm, against 0.5% too large with Y, La or Lu.", "The gap in r²SCAN is usually too narrow, but the 4f levels that are left out, above all Pr's and Tb's, can really lie inside a wide gap, and make the real one narrower still.", "Its values with spin–orbit coupling are our DFT code's without it, plus the changes that VASP finds in r²SCAN, since our DFT code can't add it with our PAW files that hold 4f electrons in the core."], "structure": {"cell": {"a": 5.372, "b": 8.255, "c": 13.288, "alpha": 88.66, "beta": 87.47, "gamma": 72.76}, "sites": [["Er", "2i", 0.0953, 0.2305, 0.3794], ["Er", "2i", 0.2344, 0.2251, 0.8737], ["Te", "2i", 0.4494, 0.5731, 0.3637], ["Te", "2i", 0.4582, 0.4454, 0.1163], ["S", "2i", 0.1136, 0.0843, 0.1262], ["S", "2i", 0.269, 0.0778, 0.6212], ["O", "2i", 0.0512, 0.1888, 0.2183], ["O", "2i", 0.1303, 0.5883, 0.1325], ["O", "2i", 0.105, 0.9819, 0.893], ["O", "2i", 0.1497, 0.1657, 0.7144], ["O", "2i", 0.1532, 0.1968, 0.043], ["O", "2i", 0.1519, 0.9443, 0.5973], ["O", "2i", 0.2188, 0.2065, 0.5387], ["O", "2i", 0.2549, 0.5649, 0.577], ["O", "2i", 0.3095, 0.4023, 0.3317], ["O", "2i", 0.3551, 0.9443, 0.139], ["O", "2i", 0.3905, 0.4061, 0.9621], ["O", "2i", 0.4091, 0.4189, 0.7728], ["O", "2i", 0.4478, 0.9941, 0.3679]], "relaxed_in": "r²SCAN", "before_relaxation": {"source": "a measured one from the Crystallography Open Database", "space_group": "P-1", "cell": {"a": 5.324, "b": 8.271, "c": 13.22, "alpha": 89.01, "beta": 87.48, "gamma": 72.33}, "sites": [["Er", "2i", 0.092, 0.2339, 0.3799], ["Er", "2i", 0.2407, 0.2202, 0.8731], ["Te", "2i", 0.4407, 0.5782, 0.3658], ["Te", "2i", 0.4605, 0.4478, 0.1171], ["S", "2i", 0.0978, 0.0896, 0.1255], ["S", "2i", 0.2679, 0.0745, 0.6217], ["O", "2i", 0.035, 0.1945, 0.2187], ["O", "2i", 0.129, 0.585, 0.1335], ["O", "2i", 0.131, 0.9684, 0.8964], ["O", "2i", 0.1346, 0.1596, 0.7144], ["O", "2i", 0.1418, 0.2019, 0.043], ["O", "2i", 0.162, 0.9384, 0.593], ["O", "2i", 0.2242, 0.204, 0.5405], ["O", "2i", 0.2654, 0.556, 0.5739], ["O", "2i", 0.3097, 0.4045, 0.3314], ["O", "2i", 0.3339, 0.9473, 0.1378], ["O", "2i", 0.4044, 0.4003, 0.9631], ["O", "2i", 0.413, 0.4137, 0.7698], ["O", "2i", 0.4471, 0.9922, 0.3617]]}}, "values": {"formation_energy_eV_per_atom": -2.121, "energy_above_hull_meV_per_atom": 0, "band_gap_eV": 4.25, "gap_is_direct": false, "least_direct_gap_eV": 4.26, "density_g_per_cm3": 5.09, "volume_Å3_per_atom": 14.8, "magnetic_order_without_4f_moments": "none", "formation_energy_with_spin_orbit_eV_per_atom": -2.113, "band_gap_with_spin_orbit_eV": 4.22, "least_direct_gap_with_spin_orbit_eV": 4.22, "dimensions_of_bonding": 3, "is_polar": false, "nearest_neighbours_Å": {"S–O": 1.47, "Te–O": 1.81, "Er–O": 2.11}, "neighbours": {"Er1": "6 O at 2.14 to 2.28 Å [ErO₆ octahedron, angles 80 to 105°]", "Er2": "7 O at 2.11 to 2.43 Å [ErO₇ pentagonal bipyramid]", "Te1": "3 O (2 at 1.85 and 1 at 1.94 Å) [TeO₃ trigonal pyramid]", "Te2": "4 O (1 at 1.81, 1 at 1.93 and 2 at 2.14 Å)", "S1 and S2": "4 O at 1.47 to 1.48 Å", "O1, O3, O4, O5, O6, O7, O10 and O13": "1 S at 1.47 to 1.48 Å and 1 Er at 2.21 to 2.32 Å", "O2, O8 and O9": "1 Te at 1.81 to 1.85 Å and 1 Er at 2.11 to 2.19 Å", "O11 and O12": "2 Te at 1.93 to 2.14 Å and 1 Er at 2.29 to 2.43 Å"}, "lowest_mixture_of_other_formulas": [{"formula": "Er2Te4SO14", "space_group": "P-1", "share_of_atoms": 0.553, "formation_energy_eV_per_atom": -1.933}, {"formula": "Er2(SO4)3", "space_group": "Pbcn", "share_of_atoms": 0.447, "formation_energy_eV_per_atom": -2.342, "structure_is_from": "the Materials Project"}], "energy_above_that_mixture_meV_per_atom": -5}, "measured": ["The calculation began from the structure of COD 4340760 (doi:10.1021/ic501163x).", "Measured: volume 14.58 Å³/atom (100 K, diffraction)."], "notes_on_the_results": {"notes": ["DFT reaches this structure both by itself and after a learned potential has taken the relaxation's first steps. No distortion of lower symmetry was looked for, except any that an order of spins or orbitals brings, so the crystal may be unstable against one.", "Through its 6 O, Er1 shares corners with 2 Te and 4 S. Through its 7 O, Er2 shares an edge with 1 Te, and corners with 3 Te and 4 S. Through its 3 O, Te1 shares corners with 3 Er and 1 Te (Te–O–Te 116°). Through its 4 O, Te2 shares edges with 1 Er and 1 Te, and corners with 2 Er and 1 Te (Te–O–Te 116°). Through its 4 O, each S shares corners with 4 Er.", "The formation energy is relative to hcp Er (taken without spin, though weak 5d moments would lower that metal by about 20 meV per atom in r²SCAN with 4f frozen), trigonal Te, orthorhombic S₈ and O₂ molecules.", "The relaxed crystal is itself among the listed phases, and the Materials Project or the COD lists a sample in its space group.", "No moments survive from a start with parallel spins.", "The band gap is indirect, from a point near k = (0.41, 0.25, −0.15) to a point near k = (0.43, 0.25, 0). At their nearest, the two edges' k-points lie 0.07 Å⁻¹ apart. The least direct gap lies at a point near k = (0.44, 0.3, −0.02). Here k is in the reciprocal axes of the conventional cell.", "In VASP's r²SCAN, the gap with spin–orbit coupling is 4.20 eV, against 4.24 eV without it."]}, "run_times": {"relaxation_and_ground_state": ["The learned potential PET-OMat, first guess at the structure, which DFT may not use (38 atoms): 18 s on 4 vCPUs (AMD EPYC).", "Our DFT code, r²SCAN single point, 3 runs (38 atoms): from 21 s (24 k-points, spin-polarised) to 32 s (84 k-points) on 16 vCPUs (AMD EPYC), summing to 74 s.", "Our DFT code, r²SCAN relaxation, 2 runs (38 atoms): 21 s (12 k-points, 7 steps) and 30 s (24 k-points, 8 steps) on 16 vCPUs (AMD EPYC).", "Our DFT code, r²SCAN single point with band energies, 3 runs (38 atoms, 24 k-points): from 16 s (bands at 25 k-points) to 33 s (bands at 82 k-points) on 16 vCPUs (AMD EPYC), summing to 65 s."]}}